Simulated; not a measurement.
{"series": "Crystals of Al with 2 ligands bound by 1 C, 1 ligand bound by 2 N and 1 O", "what_changes": "the ligands, or the crystal's form", "about": "These values are gathered from the members' own records, and the series may have further members that aren't given here. A pair of members is compared in the methods that have both. The methods disagree on it if two put it in opposite orders, each by more than any stated margin, and it's otherwise too close to tell if one is within that margin. Signs are counted likewise. A percentage is null where the mean size is within the margin. Agreement between methods doesn't show that they're right.", "quantities": [{"quantity": "the static energy of sublimation, in kJ/mol", "methods_and_checks": ["Plane-wave PAW DFT in VASP 6.6.1, at 520 eV, without spin–orbit coupling. rev-vdW-DF2 relaxed the crystal, with its cell and in its starting symmetry unless a mode at Γ proved clearly unstable, and the free molecule. r²SCAN-D4, r²SCAN+rVV10 and, in all but the dearest crystals, PBE0-D4 are single points on those structures. The compound is taken to stay this crystal and to evaporate whole: melting, other crystal forms, the loss of a ligand and decomposition weren't calculated, so a value doesn't show that it can be sublimed. In a check against measurements, rev-vdW-DF2 met our marks for enthalpies and temperatures, but missed our mark for changes between like compounds. They're mostly halides, carbonyls, cyclopentadienyls and β-diketonates, with no amide or alkoxide. Some vibrations, single points and gases' shapes were redone after its first scores. On 69 measured crystals the enthalpy's mean error was 13% in rev-vdW-DF2, 13% in r²SCAN-D4, 19% in r²SCAN+rVV10 and 11% in PBE0-D4, with biases of +8%, +3%, +17% and +3%. Part of that is the measurements', as two of one compound differ by 13% on average, in the 39 that have several. In rev-vdW-DF2 the change between 92 like pairs was off by 14 kJ/mol (81% of its mean size), with the right sign in 40 of the 53 changes of 10 kJ/mol or more. On 29, the kelvins at which a measured pressure is reached were off by 8%, 12%, 8% and 12%, in that order of methods, and the pressures by a mean 1.0, 1.6, 1.0 and 1.7 powers of ten. For the 16 metal-organics, hypothetical packings included, log10 of the calculated pressure over the measured one averaged +1.2, +1.9, +0.1 and +2.4, and 9 M(acac)3's entropies of sublimation were 12 to 20% too high, which r²SCAN+rVV10's high enthalpies offset. Hypothetical packings were off by 24% in 25 enthalpies and 15% in 6 temperatures, in rev-vdW-DF2. The worst temperature, ZrBr4's, was off by -44%."], "members": [{"member": "Al(C11H13N2O)(Me)2 (C11H13N2O is CC([O-])=CC(C)=NCc1ccccn1; Me is [CH3-]) in Pnma, COD 7035366", "rev-vdW-DF2": 120.0, "r²SCAN-D4": 113.4, "r²SCAN+rVV10": 123.8, "PBE0-D4": 110.1}, {"member": "Al(C9H11F6N2O)(Me)2 (C9H11F6N2O is CN(C)CCN=C(C=C([O-])C(F)(F)F)C(F)(F)F; Me is [CH3-]) in P2_1/c, hypothetical, packed as its analogue in COD 4314281", "rev-vdW-DF2": 108.2, "r²SCAN-D4": 101.4, "r²SCAN+rVV10": 119.7, "PBE0-D4": 89.9}], "agreement": {"margin": 2.0, "all methods": {"on_each_member's_sign": {"agree": 2, "disagree": 0}, "on_each_pair's_order": {"agree": 1, "disagree": 0}}, "r²SCAN-D4 against rev-vdW-DF2": {"on_each_member's_sign": {"agree": 2, "disagree": 0}, "on_each_pair's_order": {"agree": 1, "disagree": 0}, "mean_difference": -6.7, "mean_absolute_difference_as_percent_of_the_mean_size": 5.9, "mean_absolute_difference_in_changes_between_members_as_percent_of_their_mean_size": 1.7}, "r²SCAN+rVV10 against rev-vdW-DF2": {"on_each_member's_sign": {"agree": 2, "disagree": 0}, "on_each_pair's_order": {"agree": 1, "disagree": 0}, "mean_difference": 7.65, "mean_absolute_difference_as_percent_of_the_mean_size": 6.7, "mean_absolute_difference_in_changes_between_members_as_percent_of_their_mean_size": 65.3}, "PBE0-D4 against rev-vdW-DF2": {"on_each_member's_sign": {"agree": 2, "disagree": 0}, "on_each_pair's_order": {"agree": 1, "disagree": 0}, "mean_difference": -14.1, "mean_absolute_difference_as_percent_of_the_mean_size": 12.4, "mean_absolute_difference_in_changes_between_members_as_percent_of_their_mean_size": 71.2}}}]}